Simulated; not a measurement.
{"material": "amorphous Mg₀.₉Sm₀.₁O₁.₀₅ on Si₃Ge", "family": "amorphous insulators on silicon, germanium and other cubic channels", "design": {"channel": "Si3Ge", "host": "Mg", "guest": "Sm", "share": 0.1, "nitrogen": 0}, "what": "one cell of amorphous Mg₀.₉Sm₀.₁O₁.₀₅", "formula": "Mg55Sm6O64", "method": "Quenched from the melt with the learned potential PET-MAD, which also gave the vibrations, and relaxed with its cell in r²SCAN (our DFT code). The gap with vibrations is from one snapshot, so its difference from the gap at rest is noisy. A gap is at Γ. It passes over one filled level for every 20 anions, and up to as many empty ones that are spread over fewer than ten atoms. The optical permittivity is from r²SCAN in VASP.", "check_against_measurements": {"summary": "This method failed its check, against internal photoemission from one group on 12 channels and photoemission from seven groups on silicon. Between channels, a change in the insulator's conduction edge over the channel's valence edge was 0.68 eV off (root mean square), where 0.5 was allowed and predicting no change gives 0.70. A change of insulator was 0.69 eV off for electrons, against 0.64, and 0.87 for holes, against 0.92. Without silica, both were about twice as far off as predicting no change. Against internal photoemission, the conduction edges of insulators other than silica lay 0.5 eV too low on silicon, on average, and 0.5 eV too high on germanium. Barriers for holes were 0.7 eV too high on average, and Al₂O₃'s and HfO₂'s on silicon 0.9 to 2.3 eV too high. Nine of the alloy channels weren't compared, SiGe among them. The channel's gap, which the barrier for electrons subtracts, is unchecked, as are the density, the permittivity and the bonds.", "properties": {}}, "known_limit": "Where our DFT code holds a lanthanide's 4f shell in the core, it uses pslibrary's PAW files with an added f projector. That projector was set by agreement with VASP, so a repeat in VASP isn't wholly independent.", "caveats": ["The learned potential treated Sm as Y. DFT has Sm with its 4f shell in the core, so the edges leave out any 4f levels.", "By our own rule, a cell is partly crystallised if its cations' strongest Bragg peak is over half a perfect crystal's. Glassy ones have 0.15 to 0.4 of it, and some lie between.", "The hybrid's gaps of these glasses can miss those of real films by about 2 eV either way. Silica's is 9.9 eV against a measured 8.9 (Afanas'ev and Stesmans, 2000)."], "quench_ps": 14.4, "partly_crystallised": true, "density_g_cm3": 3.926, "optical_permittivity_zz": 3.158, "gap_ev": {"r2scan": 3.477, "hse06": 4.437, "dielectric_dependent_pbe0": 5.772, "dielectric_dependent_pbe0_with_vibrations": 5.643}, "cations": {"Mg": {"anions_around": 5.273, "median_bond_angstrom": 2.094}, "Sm": {"anions_around": 6.5, "median_bond_angstrom": 2.338}}, "largest_force_left_ev_angstrom": 0.039, "structure_from_learned_potential": {"lattice_angstrom": [[11.056, 0.0, 0.0], [0.0, 11.056, 0.0], [0.0, 0.0, 11.056]], "sites_fractional": [["Mg", 0.8794, 0.7513, 0.066], ["O", 0.48, 0.537, 0.4343], ["Mg", 0.6078, 0.577, 0.0242], ["O", 0.3092, 0.3472, 0.5228], ["Mg", 0.3926, 0.303, 0.1077], ["O", 0.9874, 0.0435, 0.4097], ["O", 0.7249, 0.0771, 0.8635], ["Mg", 0.5757, 0.0816, 0.5206], ["Mg", 0.3515, 0.243, 0.3743], ["O", 0.0169, 0.6973, 0.6657], ["O", 0.0885, 0.1135, 0.884], ["O", 0.0319, 0.3932, 0.9079], ["Mg", 0.3769, 0.9239, 0.6103], ["Mg", 0.7303, 0.5885, 0.2121], ["O", 0.7519, 0.8202, 0.7487], ["Mg", 0.2705, 0.824, 0.1582], ["O", 0.5941, 0.9755, 0.3698], ["Mg", 0.8065, 0.3329, 0.1727], ["O", 0.3469, 0.3979, 0.2561], ["Mg", 0.9793, 0.1919, 0.2997], ["O", 0.9085, 0.6278, 0.2238], ["O", 0.7445, 0.4718, 0.0591], ["O", 0.2971, 0.679, 0.2781], ["Mg", 0.0725, 0.9579, 0.9863], ["O", 0.4499, 0.1743, 0.9377], ["O", 0.4127, 0.8094, 0.4593], ["Mg", 0.5393, 0.426, 0.2825], ["Mg", 0.1682, 0.0538, 0.4563], ["O", 0.0343, 0.0763, 0.1378], ["O", 0.1413, 0.8442, 0.8502], ["O", 0.2162, 0.2672, 0.0617], ["Mg", 0.4972, 0.3982, 0.5414], ["Mg", 0.9178, 0.136, 0.5647], ["O", 0.7322, 0.4303, 0.3121], ["Sm", 0.0598, 0.2655, 0.7575], ["O", 0.1704, 0.2123, 0.3344], ["Mg", 0.5597, 0.8118, 0.0303], ["Mg", 0.2353, 0.7765, 0.4311], ["Sm", 0.5982, 0.1463, 0.2636], ["O", 0.2463, 0.6207, 0.5481], ["Mg", 0.1249, 0.9955, 0.7271], ["O", 0.6748, 0.7006, 0.348], ["Mg", 0.8704, 0.4273, 0.6093], ["Mg", 0.1117, 0.3248, 0.4802], ["O", 0.2795, 0.9946, 0.0417], ["Mg", 0.4533, 0.0489, 0.0617], ["Mg", 0.2564, 0.4658, 0.6589], ["O", 0.8366, 0.9055, 0.228], ["Mg", 0.2967, 0.1861, 0.6315], ["O", 0.6128, 0.6745, 0.6151], ["Mg", 0.7365, 0.3001, 0.4495], ["O", 0.3681, 0.0831, 0.496], ["Mg", 0.0574, 0.5953, 0.5158], ["Mg", 0.1604, 0.3795, 0.2149], ["Mg", 0.2646, 0.1516, 0.9107], ["O", 0.3902, 0.4572, 0.9808], ["O", 0.5215, 0.9058, 0.8967], ["O", 0.953, 0.6486, 0.9311], ["O", 0.0544, 0.7505, 0.3939], ["O", 0.6431, 0.3524, 0.8339], ["O", 0.5696, 0.3015, 0.1427], ["Mg", 0.6885, 0.8363, 0.5776], ["Mg", 0.8407, 0.9573, 0.803], ["O", 0.4355, 0.4906, 0.6965], ["O", 0.1133, 0.486, 0.3642], ["O", 0.1724, 0.5426, 0.0977], ["Mg", 0.2958, 0.5136, 0.3962], ["Mg", 0.0333, 0.5429, 0.7771], ["O", 0.0736, 0.438, 0.6326], ["O", 0.0977, 0.7966, 0.1132], ["O", 0.6979, 0.7292, 0.0918], ["Mg", 0.8702, 0.6992, 0.7746], ["Mg", 0.6549, 0.5214, 0.7343], ["Sm", 0.8009, 0.0455, 0.065], ["Mg", 0.3519, 0.5742, 0.1323], ["Mg", 0.8655, 0.7157, 0.3802], ["Mg", 0.989, 0.8558, 0.5644], ["O", 0.5691, 0.6304, 0.8674], ["O", 0.9559, 0.994, 0.6766], ["O", 0.8818, 0.2626, 0.6896], ["O", 0.7938, 0.1613, 0.2461], ["Mg", 0.5792, 0.7798, 0.77], ["O", 0.6787, 0.4198, 0.5761], ["O", 0.3786, 0.7597, 0.7285], ["Mg", 0.685, 0.5724, 0.4789], ["Mg", 0.0931, 0.6337, 0.2356], ["O", 0.183, 0.8932, 0.5766], ["Mg", 0.218, 0.1074, 0.183], ["Mg", 0.0221, 0.2421, 0.035], ["O", 0.5272, 0.5769, 0.1831], ["O", 0.9002, 0.9109, 0.9687], ["Sm", 0.3293, 0.8807, 0.8825], ["Mg", 0.9265, 0.4595, 0.3389], ["O", 0.9281, 0.3056, 0.4465], ["O", 0.84, 0.5214, 0.7648], ["O", 0.3721, 0.7387, 0.0276], ["O", 0.1244, 0.1676, 0.5925], ["O", 0.2334, 0.9416, 0.303], ["O", 0.5563, 0.9609, 0.648], ["O", 0.5403, 0.2667, 0.4138], ["O", 0.207, 0.5797, 0.827], ["Mg", 0.1228, 0.6842, 0.9699], ["Mg", 0.4348, 0.657, 0.5813], ["Mg", 0.3908, 0.61, 0.8516], ["O", 0.2648, 0.2984, 0.7805], ["Mg", 0.5638, 0.0448, 0.8087], ["O", 0.3995, 0.1277, 0.2215], ["Sm", 0.0274, 0.9108, 0.2648], ["O", 0.8308, 0.8553, 0.4819], ["O", 0.8289, 0.2457, 0.0028], ["O", 0.8766, 0.5648, 0.481], ["O", 0.6016, 0.9749, 0.1236], ["O", 0.9825, 0.34, 0.1918], ["Mg", 0.4076, 0.9662, 0.3626], ["Mg", 0.6639, 0.3228, 0.002], ["O", 0.3101, 0.0407, 0.7542], ["Mg", 0.4869, 0.6819, 0.3343], ["Mg", 0.8797, 0.4848, 0.946], ["Mg", 0.8049, 0.0058, 0.389], ["Mg", 0.2015, 0.4341, 0.9584], ["Mg", 0.1905, 0.7345, 0.6968], ["Mg", 0.7762, 0.2356, 0.8182], ["Mg", 0.6722, 0.8505, 0.2477], ["Sm", 0.4501, 0.3462, 0.8341], ["O", 0.7442, 0.1287, 0.5034]]}, "structure_after_r2scan": {"lattice_angstrom": [[11.112, 0.287, 0.079], [0.287, 11.074, 0.369], [0.079, 0.369, 11.234]], "sites_fractional": [["Mg", 0.8716, 0.7406, 0.0597], ["O", 0.4785, 0.5419, 0.4412], ["Mg", 0.6017, 0.5895, 0.0266], ["O", 0.3058, 0.3475, 0.5214], ["Mg", 0.3823, 0.3209, 0.1215], ["O", 0.9869, 0.045, 0.4137], ["O", 0.7297, 0.0677, 0.8636], ["Mg", 0.5731, 0.0895, 0.5165], ["Mg", 0.3459, 0.2457, 0.3791], ["O", 0.0174, 0.6951, 0.6652], ["O", 0.095, 0.1003, 0.883], ["O", 0.0402, 0.3966, 0.9113], ["Mg", 0.3773, 0.9211, 0.6091], ["Mg", 0.7212, 0.5948, 0.2144], ["O", 0.7521, 0.8171, 0.7509], ["Mg", 0.277, 0.8357, 0.1645], ["O", 0.5912, 0.9898, 0.3723], ["Mg", 0.8135, 0.3443, 0.1736], ["O", 0.3507, 0.4057, 0.2646], ["Mg", 0.9814, 0.2003, 0.3045], ["O", 0.9057, 0.6346, 0.2245], ["O", 0.7422, 0.4723, 0.0576], ["O", 0.2931, 0.6785, 0.2852], ["Mg", 0.0777, 0.9516, 0.9871], ["O", 0.4501, 0.1245, 0.893], ["O", 0.412, 0.8112, 0.4545], ["Mg", 0.5338, 0.4392, 0.3083], ["Mg", 0.1665, 0.0552, 0.458], ["O", 0.0385, 0.0879, 0.1374], ["O", 0.147, 0.8347, 0.8539], ["O", 0.2189, 0.2768, 0.0703], ["Mg", 0.4979, 0.397, 0.5499], ["Mg", 0.9198, 0.1358, 0.5661], ["O", 0.7245, 0.4265, 0.3069], ["Sm", 0.0547, 0.2637, 0.763], ["O", 0.1674, 0.2191, 0.3359], ["Mg", 0.5633, 0.8321, 0.0458], ["Mg", 0.2346, 0.7792, 0.4331], ["Sm", 0.6, 0.1634, 0.2604], ["O", 0.2464, 0.619, 0.5494], ["Mg", 0.1229, 0.9862, 0.7242], ["O", 0.6658, 0.7055, 0.3438], ["Mg", 0.8706, 0.4297, 0.6072], ["Mg", 0.1088, 0.327, 0.4815], ["O", 0.2888, 0.0022, 0.0457], ["Mg", 0.4561, 0.0802, 0.064], ["Mg", 0.2577, 0.4547, 0.6579], ["O", 0.828, 0.9143, 0.2412], ["Mg", 0.292, 0.1797, 0.6293], ["O", 0.6136, 0.675, 0.6178], ["Mg", 0.7417, 0.3056, 0.4532], ["O", 0.362, 0.0851, 0.4926], ["Mg", 0.0557, 0.5986, 0.5168], ["Mg", 0.1566, 0.3869, 0.2205], ["Mg", 0.2683, 0.1303, 0.8901], ["O", 0.382, 0.4602, 0.9874], ["O", 0.5401, 0.8732, 0.8852], ["O", 0.949, 0.6454, 0.9272], ["O", 0.0535, 0.749, 0.3945], ["O", 0.6434, 0.3413, 0.8242], ["O", 0.5464, 0.2582, 0.0754], ["Mg", 0.6861, 0.8423, 0.586], ["Mg", 0.8455, 0.9426, 0.8097], ["O", 0.4341, 0.4755, 0.697], ["O", 0.1117, 0.489, 0.365], ["O", 0.173, 0.5514, 0.1014], ["Mg", 0.2918, 0.5169, 0.4024], ["Mg", 0.0403, 0.5395, 0.7763], ["O", 0.0726, 0.4399, 0.6307], ["O", 0.1108, 0.8016, 0.1126], ["O", 0.6972, 0.7259, 0.0832], ["Mg", 0.8677, 0.6891, 0.765], ["Mg", 0.654, 0.5045, 0.7333], ["Sm", 0.8008, 0.052, 0.0618], ["Mg", 0.3526, 0.5828, 0.1372], ["Mg", 0.8617, 0.724, 0.3764], ["Mg", 0.9863, 0.858, 0.5637], ["O", 0.5673, 0.5972, 0.8622], ["O", 0.9538, 0.9869, 0.679], ["O", 0.8786, 0.26, 0.6822], ["O", 0.7993, 0.1735, 0.2399], ["Mg", 0.5885, 0.753, 0.7764], ["O", 0.6796, 0.4214, 0.5729], ["O", 0.3784, 0.7504, 0.7265], ["Mg", 0.683, 0.5833, 0.4846], ["Mg", 0.0986, 0.6422, 0.2386], ["O", 0.1788, 0.8893, 0.5724], ["Mg", 0.2202, 0.1135, 0.1825], ["Mg", 0.0281, 0.2517, 0.0419], ["O", 0.5289, 0.5723, 0.1887], ["O", 0.9072, 0.9061, 0.9799], ["Sm", 0.3424, 0.8747, 0.8881], ["Mg", 0.9275, 0.4695, 0.3377], ["O", 0.9283, 0.3104, 0.4438], ["O", 0.8416, 0.5143, 0.7638], ["O", 0.3978, 0.755, 0.0612], ["O", 0.1195, 0.1667, 0.5912], ["O", 0.235, 0.9473, 0.3041], ["O", 0.5536, 0.965, 0.6421], ["O", 0.5364, 0.2739, 0.4174], ["O", 0.208, 0.574, 0.8245], ["Mg", 0.1139, 0.6885, 0.9691], ["Mg", 0.435, 0.658, 0.5793], ["Mg", 0.3925, 0.5882, 0.8327], ["O", 0.2687, 0.2856, 0.7724], ["Mg", 0.5763, 0.0222, 0.8053], ["O", 0.395, 0.1388, 0.2291], ["Sm", 0.0263, 0.9166, 0.2614], ["O", 0.8264, 0.8533, 0.4856], ["O", 0.8405, 0.2527, 0.9873], ["O", 0.8725, 0.568, 0.4778], ["O", 0.597, 0.9805, 0.1265], ["O", 0.984, 0.3512, 0.1906], ["Mg", 0.4058, 0.977, 0.362], ["Mg", 0.677, 0.335, 0.9901], ["O", 0.2975, 0.0258, 0.7408], ["Mg", 0.4785, 0.6861, 0.3302], ["Mg", 0.8802, 0.4818, 0.9426], ["Mg", 0.8075, 0.0114, 0.395], ["Mg", 0.1996, 0.443, 0.9683], ["Mg", 0.1916, 0.731, 0.6985], ["Mg", 0.7746, 0.225, 0.8101], ["Mg", 0.6655, 0.8682, 0.2649], ["Sm", 0.4507, 0.3253, 0.8562], ["O", 0.7433, 0.1319, 0.5018]]}, "run_times": ["r²SCAN and HSE06 on the channel's crystal in our DFT code (8 atoms): 120 s on 16 vCPUs (Intel Xeon).", "melt, quench and vibrations of the glass with PET-MAD, 6 runs (125 atoms): 2,139 to 2,365 s each on 4 vCPUs (AMD EPYC).", "r²SCAN relaxation of the glass in our DFT code, 6 runs (125 atoms): 99 to 243 s each on 16 vCPUs (AMD EPYC).", "levels of the glass in our DFT code, once with HSE06 and twice with dielectric-dependent PBE0, 6 runs (125 atoms): 297 to 491 s each on 16 vCPUs (AMD EPYC, Intel Xeon).", "melt and quench of the insulator on the channel with PET-MAD, 10 runs (237 atoms): 718 to 1,491 s each on 16 vCPUs (AMD EPYC, Intel Xeon).", "r²SCAN relaxation of the stack in our DFT code, 10 runs (237 atoms): 140 to 295 s each on 16 vCPUs (AMD EPYC)."]}